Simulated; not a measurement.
{"formula": "Y6CoIn2", "space_group": "Fm-3m", "property": "optical response and colour of a metal", "method": {"name": "r²SCAN", "program": "dft", "known_error": "In our tests on 21 metals, its reflectance near 633 nm missed the measured one by 4 percentage points in the median, but by 19 to 28 in copper, TiN and AuAl₂, and in an earlier test by 38 in VN."}, "notes": ["The spectrum is that of independent particles, without local fields or spin–orbit coupling. The free electrons' damping isn't calculated, but taken as 0.1 eV. The transitions between bands are smeared by 0.1 eV, and their lifetimes, which would smooth peaks and dips, are left out.", "A reflectance is a flat surface's at normal incidence, and the colour is that of its mirror reflection in daylight. They and ε are means over polarisations. The film is free-standing and has that mean ε, and the sunlight is AM1.5G. The sphere is far smaller than the wavelength, and a value for a range is a mean over photon energy. The dip is the lowest clear local minimum from 390 to 750 nm, and its place is only rough.", "These are the figures of the magnetic order that is given, and can change much with that order. The plasma energy and colour can be far off if the moments are false.", "The lowest plasmon is taken as the first energy at which ε₁ rises through zero with an ε₂ under 2, or under 5 if that zero is sharp. The strongest peak of energy loss can lie far higher. Over 8 eV ε₁ often grazes zero, so the plasmon can be many eV wide, and another zero could have counted. Its energy hasn't been tested against measurement.", "The remaining notes are on the crystal's structure and ground state.", "r²SCAN puts the magnetic metals Cr, Fe and Co too low in energy beside many of their compounds, so one that has been made can seem unstable, most of all where that element is among its competing phases.", "r²SCAN can give a metal moments that are too large, or that the real one lacks, and can choose the wrong order."], "caution": "The crystal's structure or ground state is in some doubt; see the notes after the results.", "structure": {"cell": {"a": 10.05}, "sites": [["Y", "24e", 0.2519, 0, 0], ["Co", "4a", 0, 0, 0], ["In", "8c", 0.25, 0.25, 0.25]], "relaxed_in": "r²SCAN", "starting_structure": "a calculated one from the Alexandria database"}, "values": {"unscreened_plasma_energy_of_free_electrons_eV": 2.11, "lowest_plasmon_eV": 12.07, "interband_onset_eV": null, "reflectance_percent": {"450 nm": 42, "550 nm": 52, "633 nm": 54, "650 nm": 53}, "permittivity_at_633_nm": {"ε1": -0.48, "ε2": 20}, "dip_in_reflectance": {"wavelength_nm": 450, "reflectance_percent": 42}, "interband_ε2": {"0.5 eV": 40, "0.75 eV": 40, "1 eV": 35, "1.25 eV": 26, "1.5 eV": 20, "2 eV": 19, "3 eV": 14, "5 eV": 8.0}, "plasmonic_quality_−ε1/ε2_at_633_nm": 0.02, "colour_CIELAB": {"L*": 76, "a*": 0, "b*": 8, "C*": 8}, "sunlight_absorbed_by_an_opaque_piece_percent": 47, "daylight_through_a_10_nm_film_percent": 29, "absorption_of_a_small_sphere_in_water_um2_per_um3": {"400 to 700 nm": 17, "700 to 1350 nm": 5.9}, "mean_interband_ε2_from_800_to_2500_nm": 33}, "ground_state": {"method": "r²SCAN", "program": "dft", "energy_above_hull_meV_per_atom": 104, "magnetic_order": "ferrimagnetic", "kind_of_order_is_decided_in_this_method": false}, "notes_on_the_results": {"notes": ["The mean ε₁ first rises through zero at 0.39 eV, but with an ε₂ of 48 that is too damped to count as a plasmon. The lowest zero that is sharp, or has little loss, is the plasmon at 12.07 eV.", "Up to 8 eV, the mean ε₂ of the transitions between bands has a local peak of 9.4 at 4.5 eV. It is already over 1 at 0.3 eV, the lowest energy that is looked at, so no onset is given. A clear window, in which it stays under 1 just above the plasmon, is looked for only where the plasmon lies under 5 eV.", "Between 0.5 and 5 eV, a small sphere of it in water absorbs with its most prominent peak at 4.04 eV, where its cross-section for each volume is 57 μm² per μm³ and ε is −2.1 + 7.3i. The sphere's plasmon needs ε₁ near −3.5 and a small ε₂.", "The remaining notes are on the crystal's structure and ground state.", "The magnetic order is undecided, since the lowest states are too close to rank with confidence."]}, "run_times": {"this_property": ["r²SCAN single point with independent-particle optics (9 atoms, 8×8×8 k-mesh, 161 bands, k·p interpolation between the k-points, spin-polarised): 3.7 min on 4 vCPUs (Intel Xeon)."]}}